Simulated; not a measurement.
{"formula": "Cs3Au2Br", "space_group": "P4/mmm", "property": "spin–orbit splittings at the band edges", "method": {"name": "r²SCAN with spin–orbit coupling", "program": "dft", "known_error": "In our tests on 11 semiconductors with no atom heavier than tellurium, r²SCAN's split-off energies were typically 5% under the measured ones (in Carrier and Wei, arXiv:cond-mat/0403409), while its gaps are usually too narrow, and its spin splittings have had only one test against measurement (Sakano et al., arXiv:1205.3005)."}, "notes": ["The bands, and so the gap, were made self-consistent with spin–orbit coupling, with no atom moved.", "The crystal has an inversion, which with time reversal keeps every level twofold, so no band's spins are split.", "The remaining notes are on the crystal's structure and ground state.", "In an intermetallic compound, boride, carbide or silicide of a transition metal, the gap in r²SCAN can be too wide as well as too narrow."], "values": {"r²SCAN_gap_without_the_coupling_eV": 2.06, "r²SCAN_gap_with_the_coupling_eV": 2.01, "valence_top_at": "M", "conduction_bottom_at": "R", "valence_spin_splitting_meV": 0, "valence_spin_splitting_coefficient_α_eV_Å": 0, "conduction_spin_splitting_meV": 0, "conduction_spin_splitting_coefficient_α_eV_Å": 0}, "structure": {"cell": {"a": 4.289, "c": 12.927}, "sites": [["Cs", "1a", 0, 0, 0], ["Cs", "2g", 0, 0, 0.3334], ["Au", "2h", 0.5, 0.5, 0.1635], ["Br", "1d", 0.5, 0.5, 0.5]], "relaxed_in": "r²SCAN", "starting_structure": "a calculated one from the Alexandria database"}, "ground_state": {"method": "r²SCAN", "program": "dft", "energy_above_hull_meV_per_atom": 8, "magnetic_order": "none"}, "notes_on_the_results": {"notes": ["Without the coupling, neither edge is a threefold level that lies clear of the other bands, so no split-off energy is given."]}, "run_times": {"this_property": ["r²SCAN+SOC single point with band energies (6 atoms, 36 k-points, with a search for the band edges over many further k-points): 9 s on 16 vCPUs (AMD EPYC)."]}}